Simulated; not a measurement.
{"formula": "RbPbTiCl6", "space_group": "P1", "property": "effective masses", "method": {"name": "r²SCAN+U+rVV10 without spin–orbit coupling or phonons, as the bare bands' conductivity masses, averaged over each edge's carriers at 300 K", "program": "The DFT code and BoltzTraP2 26.3.1"}, "notes": ["A carrier's mass is the harmonic mean over directions.", "The distance to the next band is the least at one k-point, among the states within 0.1 eV of the edge.", "A density-of-states mass is that of one band with both spins which would hold as many carriers.", "Spin–orbit coupling on its heavy atoms can change the masses markedly.", "The moments are held in their order, which a real crystal may have lost at 300 K. Another order, even of nearly the same energy, can halve or double a heavy mass.", "These masses can depend strongly on the U, and with the same U two codes differed by a quarter in one of our tests. Real carriers in such a crystal may hop as small polarons, which are left out.", "Coordinates of k are in the reciprocal axes of the conventional cell.", "The remaining notes are on the crystal's structure and ground state.", "In our tests on five chlorides and bromides, the gap in r²SCAN with a U was up to 1.5 eV too narrow.", "r²SCAN+U+rVV10 can choose the wrong magnetic order, or give one to a crystal that really has none.", "A U can give moments to a compound with one d electron that really has none, as it does the metal SrVO₃, and VO₂, whose ions really pair.", "With a U, an order of the d orbitals can distort a crystal far more than it really does."], "caution": "Some of these results are doubtful; see the notes after them.", "values": {"electron_mass_mₑ": 10, "electron_masses_by_direction_mₑ": {"at 17° from c": 6.5, "at 18° from the normal to the ac plane": 12, "at 16° from the normal to the bc plane": 20}, "electron_density_of_states_mass_mₑ": 9.8, "effective_density_of_conduction_states_at_300_K_per_cm3": 7.7e+20, "conduction_bottom_at": "near k = (0.47, −0.11, 0.17)", "distance_to_the_next_conduction_band_of_its_spin_eV": 0.0, "distance_to_the_conduction_bottom_of_the_other_spin_eV": 0.54, "hole_mass_mₑ": 8.4, "hole_masses_by_direction_mₑ": {"at 4° from [01−1]": 3.7, "at 9° from the normal to the bc plane": 16, "at 9° from [011]": 34}, "hole_density_of_states_mass_mₑ": 7.1, "effective_density_of_valence_states_at_300_K_per_cm3": 4.8e+20, "valence_top_at": "near k = (0.38, −0.3, 0.25)", "distance_to_the_next_valence_band_of_its_spin_eV": 1.47, "distance_to_the_valence_top_of_the_other_spin_eV": 1.52}, "structure": {"cell": {"a": 5.725, "b": 6.875, "c": 6.901, "alpha": 61.01, "beta": 89.94, "gamma": 89.64}, "sites": [["Rb", "1a", 0, 0, 0], ["Pb", "1a", 0.3948, 0.3238, 0.3323], ["Ti", "1a", 0.2973, 0.6674, 0.6634], ["Cl", "1a", 0.0474, 0.5447, 0.4595], ["Cl", "1a", 0.0496, 0.0054, 0.5366], ["Cl", "1a", 0.0506, 0.4625, 0.9992], ["Cl", "1a", 0.5176, 0.3284, 0.7564], ["Cl", "1a", 0.5203, 0.9004, 0.3305], ["Cl", "1a", 0.5222, 0.7632, 0.8915]], "relaxed_in": "r²SCAN+U+rVV10 (U = 1.4 eV on Ti)", "starting_structure": "a calculated one from the Alexandria database"}, "ground_state": {"method": "r²SCAN+U+rVV10", "program": "dft", "energy_above_hull_meV_per_atom": 23, "magnetic_order": "ferromagnetic", "kind_of_order_is_decided_in_this_method": false}, "notes_on_the_results": {"notes": ["HSE06 puts the conduction bottom at Γ, so the electrons' masses may differ from these.", "The remaining notes are on the crystal's structure and ground state.", "The crystal's relaxation moved far from the starting structure.", "The crystal's relaxation began in space group P312 with 9 atoms in the primitive cell, and didn't keep that symmetry.", "The magnetic order is undecided, since the lowest states are too close to rank with confidence.", "The gap depends on the order: in r²SCAN+U+rVV10 and on the same k-points, another state, with opposed spins and no net moment, has a gap that is 0.06 eV wider."], "on_the_method": {"known_error": "We have no test on magnets or on bands as narrow as its electrons' and holes', whose masses depend strongly on the functional and the U, and whose real carriers often hop as small polarons."}}, "run_times": {"this_property": ["r²SCAN+U+rVV10 single point with band energies, 6 runs (9 atoms, 192 k-points, spin-polarised): from 14 s (bands at 28 k-points) to 88 s (bands at 320 k-points) on 16 vCPUs, summing to 5.0 min.", "BoltzTraP2, band interpolation and Boltzmann transport (9 atoms, 3 bands, 393 irreducible k-points): 8 s on 4 vCPUs (AMD EPYC).", "Together these used 80 vCPU-minutes."]}}